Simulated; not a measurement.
{"formula": "Co2FeSi", "space_group": "Fm-3m", "property": "surface energy and work function", "of": {"face": "(1 1 0)", "termination": "Co2FeSi, with Co2FeSi at 1.98 Å beneath it as cut"}, "method": {"name": "r²SCAN on a slab", "program": "dft", "known_error": "In our r²SCAN tests on four faces of Fe and Ni, work functions were 0.25 to 1.0 eV too low, and Fe's mean surface energy matched measurement; other magnets' are untested."}, "notes": ["The slab was started in the crystal's magnetic order, and no other was tried at the face.", "The surface stress is rough: in our test on one face of a metal, it went from 0.8 to 1.9 N/m with the mesh and the thickness.", "The moments are sizes, for each element's outermost atoms, however deep those lie. Each is within a sphere whose radius is about 0.4 of its atom's shortest bond, so a change in that bond at the face changes the value by that alone.", "The cut breaks 18.0 Co–Co (2.80 Å), 18.0 Co–Fe (2.43 Å), 18.0 Co–Si (2.43 Å) and 18.0 Fe–Si (2.80 Å) bonds per nm², for the two new faces together.", "The slab is bare and stoichiometric. A learned potential (PET-OMat) chose its cut and starting positions, from which r²SCAN relaxed it. A reconstruction may have been missed, and no other thickness was tried.", "The remaining notes are on the crystal's structure and ground state.", "r²SCAN can give a metal moments that are too large, or that the real one lacks, and can choose the wrong order."], "structure": {"cell": {"a": 5.6}, "sites": [["Co", "8c", 0.25, 0.25, 0.25], ["Fe", "4a", 0, 0, 0], ["Si", "4b", 0.5, 0.5, 0.5]], "relaxed_in": "r²SCAN", "starting_structure": "a calculated one from the Materials Project", "slab": {"atoms": 24, "thickness_A": 11.9, "surface_cell": {"a": 3.96, "b": 5.6, "gamma": 90.0}}}, "values": {"surface_energy_J_per_m2": 2.32, "work_function_eV": 4.87, "tensile_surface_stress_averaged_over_directions_N_per_m": 3.9, "outer_atoms_move_out_from_slab_middle_A": {"Co": -0.09, "Fe": 0.01, "Si": 0.0}, "moment_within_spheres_of_topmost_atoms_μB": {"Co": 1.48, "Fe": 3.16}, "their_moment_within_spheres_in_the_crystal_μB": {"Co": 1.54, "Fe": 3.1}}, "ground_state": {"method": "r²SCAN", "program": "dft", "energy_above_hull_meV_per_atom": 0, "magnetic_order": "ferromagnetic"}, "run_times": {"this_property": ["The learned potential PET-OMat, first guess at the structure, which DFT may not use (4 atoms): 7 s on 4 vCPUs (Intel Xeon).", "The learned potential PET-OMat, screening and relaxations of candidate slabs, 3 runs (at most 96 atoms): from 22 s (1 face) to 52 s (7 faces) on 16 vCPUs (Intel Xeon), summing to 96 s.", "r²SCAN relaxation in a fixed cell, 5 runs (spin-polarised, cell with vacuum): from 52 s (16 atoms, 100 k-points, 4 steps) to 5.9 min (32 atoms, 60 k-points, 5 steps) on 16 vCPUs (AMD EPYC), summing to 16 min.", "r²SCAN single point, 7 runs (spin-polarised): from 36 s (16 atoms, 196 k-points, cell with vacuum) to 7.1 min (32 atoms, 112 k-points, cell with vacuum) on 16 vCPUs, summing to 17 min.", "r²SCAN single point, 3 runs (4 atoms, spin-polarised): from 61 s (4,116 k-points) to 2.1 min (4,620 k-points) on 4 vCPUs (AMD EPYC), summing to 4.3 min.", "Together these used 9.5 vCPU-hours.", "These runs were for 5 cuts of its faces together."]}}